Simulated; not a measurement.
{"capacitor": "A film of polar (Pca2₁) Hf₀.₅Zr₀.₅O₂ (001), 8 cation planes thick, at the polar bulk's lattice, between Mo(110) electrodes, with Mo in place of all the outermost cations and 1 O added for each outermost cation at the top face", "model": "It's a periodic stack at 0 K, which starts as one domain with abrupt, coherent interfaces, though the search may move their outermost anions. One slab of the electrode joins the film's top to the next image's bottom, which shorts the capacitor. The cell's area is 79.2 Å², each plane has 6 of the film's cations, and the electrodes are strained onto it. The alloy is one ordered arrangement, with the same composition in every layer, so its gap can differ from a random alloy's. Unless a change is named, the film starts stoichiometric, with each face ending in half of a plane of O, one for each outermost cation. Polarisation is counted from the cubic fluorite's, with every O kept between its two planes of cations.", "method": "Plane-wave PAW DFT in VASP 6.6.1 at 520 eV, with 2 irreducible k-points, Gaussian smearing of 0.15 eV and no spin. For each face the learned potential PET-MAD proposed structures, from a basin-hopping search of the registry and the outermost atoms' places, at one orientation of the electrode. Where it found several low ones, they were ranked by three DFT steps each, in a film of 6 cation planes whose middle was held as in the bulk. The whole stack's atoms and its third cell vector were then relaxed in r²SCAN+rVV10, with PET-MAD proposing the steps. Every other method is a single point on that structure. A barrier is the distance from the Fermi level to the film's band edge, extrapolated to its outermost cations along the straight line of the electrostatic potential at its middle's atoms, whose slope is the field. In a polar (001) fluorite that line is fitted with a tail from each face, which falls to 31% a plane, so its field is the one that the middle would have without the faces' distortions. r²SCAN+rVV10's edges are those of a crystal that repeats the film's middle, on a Γ-centred mesh and without spin–orbit coupling. Each other method's edges are those, moved by its difference from r²SCAN+rVV10 in the bulk. r²SCAN+rVV10, PBEsol, LDA and RPBE, whose gaps are too small, are each self-consistent in the whole stack, as is TASK, whose gap is wider. The values with HSE06's edges keep r²SCAN+rVV10's potential and Fermi level in the stack. The polarisation is the Berry phase of the crystal that repeats the middle, and the displacement field adds the electrons' response to the film's field, by PBEsol's optical permittivity. A layer's offset is null where it lacks a fifth or more of the bulk's anions. A contact is a pair within 1.2 times the sum of its covalent radii, and isn't a bond where anions lie between two metals.", "known_errors": "These ideal interfaces miss our marks against measured ones, which are rough, oxidised and full of defects. Our 52 barriers with HSE06's edges are a mean of 0.6 eV (28%) off, counting three that we couldn't calculate as wholly wrong, and their changes between electrodes 0.47 eV (94%), with 71% of signs right. In GaN the Fermi level always came out too near the valence band, by up to 1.2 eV. In our own tests, HSE06 in the whole stack differed from its edges alone by a mean of 0.15 eV, and by up to 0.7 (25%). An electrode twice as thick moved two stacks' barriers by up to 0.07 eV (3%), and Quantum ESPRESSO matched VASP's PBEsol barriers to a mean of 0.01 eV (under 1%). The barriers' changes on switching also miss our mark. Eight are a mean of 0.7 eV (130%) from measured ones, which is worse than guessing no change. SrRuO₃'s screening length on BaTiO₃ is 2.1 and 3.4 times two measured ones. An electrode twice as thick moved two stacks' changes by 0.05 eV (14 and 10%). The four built-in voltages that we checked against measurements were a mean of 1.3 V (about 190%) off, and two had the wrong sign. These energies have no measured values to be checked against. Faces of nearly the same energy can have very different barriers, and the search can miss a lower one. Between HfO₂, Hf₀.₅Zr₀.₅O₂ and ZrO₂ on one electrode, beyond the usual shift between those films, 30% of the barriers differed by over 0.25 eV (14% of their mean), and the worst by 2.5 eV, which can reverse the change on switching. So such a difference may come from the face that was found, and not from the film or electrode.", "numerical_checks": {"polarised_upwards": "The relaxation took 6 DFT points, and left a largest force of 0.015 eV/Å. With the faces' tails fitted, r²SCAN+rVV10's voltage across the film, as the top's barrier less the bottom's, is 0.71 V, where a plain line gives 0.39. A single point with spin ended with moments of up to 1.02 µB, on Mo, and an energy 0.137 eV a cell lower. A finer k-mesh moves PBEsol's barriers by up to 0.009 eV (0.2% of its gap), and the voltage across the film from 0.612 to 0.610 V (by 0%). Spin moves r²SCAN+rVV10's barriers by up to 0.012 eV (0.3% of its gap), and the voltage across the film from 0.709 to 0.715 V (by 1%).", "polarised_downwards": "The relaxation took 9 DFT points, and left a largest force of 0.020 eV/Å. With the faces' tails fitted, r²SCAN+rVV10's voltage across the film, as the top's barrier less the bottom's, is 1.31 V, where a plain line gives 1.16. A single point with spin ended with moments of up to 1.03 µB, on Mo, and an energy 0.406 eV a cell lower. A finer k-mesh moves PBEsol's barriers by up to 0.019 eV (0.5% of its gap), and the voltage across the film from 1.170 to 1.152 V (by 1%). Spin moves r²SCAN+rVV10's barriers by up to 0.149 eV (3.2% of its gap), and the voltage across the film from 1.310 to 1.471 V (by 12%)."}, "the_film's_bulk": {"lattice": "stress-free", "atoms_in_its_cell": 12, "that_cell's_r²SCAN+rVV10_edges_A": [5.245, 5.035, 5.057], "angles_deg": [90.0, 90.0, 90.0], "gaps_eV": {"r²SCAN+rVV10": 4.59, "PBEsol": 4.03, "LDA": 3.97, "RPBE": 4.14, "TASK": 5.33, "HSE06": 5.75}, "the_polar_phase's_r²SCAN+rVV10_polarisation_across_the_film_uC_per_cm2": 54.7, "its_PBEsol_optical_permittivity": 5.22}, "the_electrodes": {"crystal": "bcc Mo", "face": "Mo(110)", "r²SCAN+rVV10_bulk_a_b_c_A": [3.14, 3.14, 3.14], "principal_strains_to_fit_the_film_percent": [2.6, 0.7], "atomic_planes": 5, "atoms_in_its_first_plane": {"Mo": 11}}, "on_switching": {"about": "Each polarity has its own lowest interfaces, so these include any change in their bonding or registry, which a real electrode may not follow. The effective screening length is ε₀ times the barrier's change over the displacement field's, and is negative where that bonding outweighs the imperfect screening.", "the_bottom_electrode": {"electron_barrier_with_the_polarisation_pointing_away_less_towards_it_eV": {"r²SCAN+rVV10": 0.22, "PBEsol": 0.22, "LDA": 0.22, "RPBE": 0.22, "TASK": 0.26, "the_methods_agree_in_sign": "yes", "PBEsol_on_a_finer_k-mesh": 0.21, "r²SCAN+rVV10_with_spin": 0.24}, "r²SCAN+rVV10_effective_screening_length_A": 0.02}, "the_top_electrode": {"electron_barrier_with_the_polarisation_pointing_away_less_towards_it_eV": {"r²SCAN+rVV10": 0.38, "PBEsol": 0.34, "LDA": 0.36, "RPBE": 0.33, "TASK": 0.38, "the_methods_agree_in_sign": "yes", "PBEsol_on_a_finer_k-mesh": 0.33, "r²SCAN+rVV10_with_spin": 0.52}, "r²SCAN+rVV10_effective_screening_length_A": 0.033}, "built-in_voltage_as_the_top's_electron_barrier_less_the_bottom's_interpolated_to_no_displacement_field_V": {"r²SCAN+rVV10": 1.08, "PBEsol": 0.96, "LDA": 0.96, "RPBE": 0.98, "TASK": 1.22, "the_methods_agree_in_sign": "yes"}, "mean_of_the_two_electron_barriers_upwards_less_downwards_eV": {"r²SCAN+rVV10": -0.08, "PBEsol": -0.06, "LDA": -0.07, "RPBE": -0.05, "TASK": -0.06, "the_methods_agree_in_sign": "yes"}, "energy_polarised_upwards_less_downwards_J_per_m2": {"r²SCAN+rVV10": -1.09, "PBEsol": -1.0, "LDA": -1.05, "RPBE": -0.89, "the_methods_agree_in_sign": "yes", "PBEsol_on_a_finer_k-mesh": -1.02, "r²SCAN+rVV10_with_spin": -1.03}, "r²SCAN+rVV10_voltage_on_the_top_electrode_that_would_make_both_equally_stable_to_first_order_V": 1.09}, "what_the_change_does": {"about": "These are against the same capacitor with no change. The changed face was searched afresh, so they include any change in its reconstruction or registry, which can outweigh a small change's own effect.", "without_the_change": "It stays polar, with 98% of the bulk's polarisation across its middle.", "polarised_upwards": {"outcome": "It stays polar, with 110% of the bulk's polarisation across its middle.", "shift_of_the_top's_electron_barrier_eV": {"r²SCAN+rVV10": 0.86, "PBEsol": 0.74, "LDA": 0.74, "RPBE": 0.78, "TASK": 1.01, "the_methods_agree_in_sign": "yes"}}, "polarised_downwards": {"outcome": "It stays polar, with 76% of the bulk's polarisation across its middle, though at a face it became distorted.", "shift_of_the_top's_electron_barrier_eV": {"r²SCAN+rVV10": 1.16, "PBEsol": 1.02, "LDA": 1.03, "RPBE": 1.05, "TASK": 1.31, "the_methods_agree_in_sign": "yes"}}}, "polarised_upwards": {"outcome": "It stays polar, with 110% of the bulk's polarisation across its middle.", "between_the_outermost_cation_planes_A": 17.47, "barriers_at_the_bottom_and_top_eV": {"HSE06's edges on r²SCAN+rVV10's line-up": {"for_electrons": [2.07, 2.78], "for_holes": [3.72, 3.01]}, "r²SCAN+rVV10": {"for_electrons": [1.64, 2.35], "for_holes": [2.98, 2.27]}, "PBEsol": {"for_electrons": [1.39, 2.0], "for_holes": [2.67, 2.05]}, "LDA": {"for_electrons": [1.34, 1.94], "for_holes": [2.67, 2.06]}, "RPBE": {"for_electrons": [1.47, 2.11], "for_holes": [2.7, 2.06]}, "TASK": {"for_electrons": [2.0, 2.82], "for_holes": [3.36, 2.54]}, "PBEsol_on_a_finer_k-mesh": {"for_electrons": [1.4, 2.01], "for_holes": [2.66, 2.05]}, "r²SCAN+rVV10_with_spin": {"for_electrons": [1.65, 2.37], "for_holes": [2.97, 2.26]}}, "upward_field_in_the_film_MV_per_cm": {"r²SCAN+rVV10": 4.1, "PBEsol": 3.5, "LDA": 3.5, "RPBE": 3.6, "TASK": 4.7}, "r²SCAN+rVV10_in_the_middle": {"upward_polarisation_of_its_structure_at_no_field_uC_per_cm2": 60.2, "upward_displacement_field_uC_per_cm2": 62.0, "strain_across_the_film_percent": -0.3}, "r²SCAN+rVV10_cation_planes_from_the_bottom": {"height_A": [0.0, 2.5, 5.04, 7.56, 10.09, 12.6, 15.11, 17.47], "cations'_offset_above_their_layer's_anions_A": [null, 0.3, 0.31, 0.32, 0.32, 0.33, 0.35, 0.26], "that_offset_in_the_bulk_A": [0.29, 0.29, 0.29, 0.29, 0.29, 0.29, 0.29, 0.29], "states_at_the_Fermi_level_per_eV_and_cation": [0.076, 0.0037, 0.0002, 2e-05, 7.5e-05, 0.0012, 0.024, 1.0], "cations'_mean_Bader_charge_e": [2.46, 2.67, 2.67, 2.67, 2.67, 2.67, 2.65, 1.87]}, "r²SCAN+rVV10_interfaces": {"bottom": {"outermost_cations_to_the_electrode's_first_plane_A": 2.81, "that_plane's_buckling_A": 0.25, "outermost_non-metals'_heights_beyond_those_cations_A": {"O": [1.17, 1.2, 1.24, 1.37, 1.38, 1.5]}, "contacts_from_the_film_to_the_electrode": [{"pair": "O–Mo", "per_nm2": 18.9, "shortest_and_mean_A": [2.06, 2.18]}, {"pair": "Hf–Mo", "per_nm2": 12.6, "shortest_and_mean_A": [2.96, 3.43]}, {"pair": "Zr–Mo", "per_nm2": 13.9, "shortest_and_mean_A": [2.96, 3.43]}], "Bader_charge_of_the_electrode's_nearer_half_e_per_nm2": 3.17, "outermost_non-metals'_mean_Bader_charges_e": {"O": -1.24}, "search": "PET-MAD relaxed 192 structures, and DFT tried 4. In J/m² over the chosen one they had 0.00, 0.04, 0.14, 0.15 in r²SCAN+rVV10, roughly, and 0.00, 0.05, 0.10, 0.11 on PET-MAD."}, "top": {"outermost_cations_to_the_electrode's_first_plane_A": 2.68, "that_plane's_buckling_A": 0.33, "outermost_non-metals'_heights_beyond_those_cations_A": {"O": [-0.05, 0.54, 0.58, 0.62, 0.75, 1.1, 1.12, 1.14, 1.18, 1.49, 1.5, 1.51]}, "contacts_from_the_film_to_the_electrode": [{"pair": "O–Mo", "per_nm2": 27.8, "shortest_and_mean_A": [1.98, 2.1]}, {"pair": "Mo–Mo", "per_nm2": 20.2, "shortest_and_mean_A": [2.65, 3.17]}], "the_film_is_reconstructed_here": "Its atoms under the outermost cations lie up to 0.6 Å from the bulk's sites.", "Bader_charge_of_the_electrode's_nearer_half_e_per_nm2": 7.21, "outermost_non-metals'_mean_Bader_charges_e": {"O": -1.03}, "search": "PET-MAD relaxed 192 structures, and DFT tried 4. In J/m² over the chosen one they had 0.00, 0.11, 0.40, 0.14 in r²SCAN+rVV10, roughly, and 0.00, 0.02, 0.07, 0.07 on PET-MAD."}}, "r²SCAN+rVV10_structure": {"formula": "O102Hf21Zr21Mo61", "cell_A": [[5.245, 0.0, 0.0], [0.005, 15.105, 0.0], [1.895, -5.0, 31.651]], "only_these_atoms_are_printed": "those from 0.7 Å inside the outermost cations' planes to 3.7 Å outside", "atoms_x_y_z_A": "Mo 3.41 13.15 -2.94; Mo 0.68 14.71 -2.93; Mo 2.12 6.34 -2.93; Mo 4.93 5.03 -2.87; Mo 3.89 10.60 -2.87; Mo 2.46 3.54 -2.75; Mo 0.99 11.87 -2.74; Mo 1.54 9.32 -2.73; Mo 3.00 0.80 -2.71; Mo 4.38 7.65 -2.70; Mo 5.22 2.13 -2.69; O 1.34 4.99 -1.50; O 3.39 9.17 -1.38; O 4.16 3.71 -1.37; O 0.73 13.47 -1.24; O 3.33 14.31 -1.20; O 0.64 8.33 -1.17; Hf 5.07 14.98 -0.04; Zr 2.45 7.65 -0.03; Hf 5.08 10.00 -0.02; Zr 2.43 12.71 -0.02; Zr 2.58 2.54 0.03; Hf 5.13 5.00 0.08; O 0.79 1.59 0.60; O 3.41 5.97 0.65; O 3.41 11.02 0.66; Mo 0.65 7.43 17.24; Mo 2.76 5.31 17.26; O 4.46 6.15 17.42; Mo 2.91 9.77 17.52; Mo 0.11 2.71 17.55; Mo 2.81 0.06 17.56; Mo 0.27 12.54 17.67; O 1.96 11.56 18.00; O 4.13 1.35 18.05; O 4.49 10.90 18.08; O 1.52 1.46 18.22; O 1.17 8.98 18.57; O 1.72 6.38 18.59; O 2.49 3.87 18.60; O 0.20 14.30 18.65; O 5.20 4.19 18.96; O 3.61 8.41 18.97; O 2.73 13.78 18.98; Mo 1.27 2.79 19.94; Mo 1.50 0.12 19.97; Mo 1.93 12.19 19.98; Mo 4.81 11.13 20.15; Mo 2.41 9.63 20.19; Mo 4.39 13.63 20.19; Mo 3.99 1.41 20.19; Mo 0.04 8.31 20.21; Mo 3.55 4.25 20.23; Mo 2.98 6.87 20.24; Mo 0.58 5.65 20.27"}}, "polarised_downwards": {"outcome": "It stays polar, with 76% of the bulk's polarisation across its middle, though at a face it became distorted.", "between_the_outermost_cation_planes_A": 17.91, "barriers_at_the_bottom_and_top_eV": {"HSE06's edges on r²SCAN+rVV10's line-up": {"for_electrons": [1.84, 3.15], "for_holes": [3.94, 2.63]}, "r²SCAN+rVV10": {"for_electrons": [1.42, 2.73], "for_holes": [3.2, 1.89]}, "PBEsol": {"for_electrons": [1.17, 2.34], "for_holes": [2.88, 1.71]}, "LDA": {"for_electrons": [1.12, 2.31], "for_holes": [2.88, 1.7]}, "RPBE": {"for_electrons": [1.25, 2.44], "for_holes": [2.92, 1.73]}, "TASK": {"for_electrons": [1.73, 3.2], "for_holes": [3.62, 2.16]}, "PBEsol_on_a_finer_k-mesh": {"for_electrons": [1.19, 2.35], "for_holes": [2.86, 1.71]}, "r²SCAN+rVV10_with_spin": {"for_electrons": [1.41, 2.88], "for_holes": [3.21, 1.74]}}, "upward_field_in_the_film_MV_per_cm": {"r²SCAN+rVV10": 7.3, "PBEsol": 6.5, "LDA": 6.6, "RPBE": 6.6, "TASK": 8.2}, "r²SCAN+rVV10_in_the_middle": {"upward_polarisation_of_its_structure_at_no_field_uC_per_cm2": -41.5, "upward_displacement_field_uC_per_cm2": -38.1, "strain_across_the_film_percent": 0.3}, "r²SCAN+rVV10_cation_planes_from_the_bottom": {"height_A": [0.0, 2.51, 5.04, 7.57, 10.11, 12.65, 15.17, 17.91], "cations'_offset_above_their_layer's_anions_A": [null, -0.22, -0.24, -0.23, -0.23, -0.21, -0.21, 0.13], "that_offset_in_the_bulk_A": [-0.29, -0.29, -0.29, -0.29, -0.29, -0.29, -0.29, -0.29], "states_at_the_Fermi_level_per_eV_and_cation": [0.13, 0.0061, 0.00047, 4.1e-05, 0.00013, 0.002, 0.026, 1.3], "nearest_phase_of_each_pair_of_neighbouring_layers": ["polar downwards", "polar downwards", "polar downwards", "polar downwards", "polar downwards", "polar downwards", "distorted"], "cations'_mean_Bader_charge_e": [2.31, 2.66, 2.67, 2.67, 2.67, 2.67, 2.67, 2.09]}, "r²SCAN+rVV10_interfaces": {"bottom": {"outermost_cations_to_the_electrode's_first_plane_A": 2.61, "that_plane's_buckling_A": 0.31, "outermost_non-metals'_heights_beyond_those_cations_A": {"O": [0.33, 0.39, 0.54, 0.9, 0.94, 1.1]}, "contacts_from_the_film_to_the_electrode": [{"pair": "O–Mo", "per_nm2": 11.4, "shortest_and_mean_A": [2.1, 2.17]}, {"pair": "Hf–Mo", "per_nm2": 13.9, "shortest_and_mean_A": [2.8, 3.32]}, {"pair": "Zr–Mo", "per_nm2": 13.9, "shortest_and_mean_A": [2.82, 3.21]}], "the_film_is_reconstructed_here": "Its atoms under the outermost cations lie up to 1.3 Å from the bulk's sites.", "Bader_charge_of_the_electrode's_nearer_half_e_per_nm2": 0.56, "outermost_non-metals'_mean_Bader_charges_e": {"O": -1.26}, "search": "PET-MAD relaxed 192 structures, and DFT tried 4. In J/m² over the chosen one they had 0.17, 0.00, 0.04, 0.03 in r²SCAN+rVV10, roughly, and -0.03, 0.00, 0.01, 0.01 on PET-MAD."}, "top": {"outermost_cations_to_the_electrode's_first_plane_A": 2.63, "that_plane's_buckling_A": 0.38, "outermost_non-metals'_heights_beyond_those_cations_A": {"O": [0.66, 0.71, 0.81, 0.87, 1.05, 1.06, 1.08, 1.12, 1.19, 1.2, 1.2, 1.35]}, "contacts_from_the_film_to_the_electrode": [{"pair": "O–Mo", "per_nm2": 32.8, "shortest_and_mean_A": [2.03, 2.15]}, {"pair": "Mo–Mo", "per_nm2": 24.0, "shortest_and_mean_A": [2.69, 3.25]}], "the_film_is_reconstructed_here": "Its atoms under the outermost cations lie up to 0.6 Å from the bulk's sites.", "Bader_charge_of_the_electrode's_nearer_half_e_per_nm2": 7.95, "outermost_non-metals'_mean_Bader_charges_e": {"O": -1.04}, "search": "PET-MAD relaxed 192 structures, and DFT tried 4. In J/m² over the chosen one they had 0.00, 0.17, 0.15, 0.26 in r²SCAN+rVV10, roughly, and 0.00, 0.08, 0.09, 0.25 on PET-MAD."}}, "r²SCAN+rVV10_structure": {"formula": "O102Mo61Hf21Zr21", "cell_A": [[5.245, 0.0, 0.0], [0.005, 15.105, 0.0], [0.688, -7.057, 31.849]], "only_these_atoms_are_printed": "those from 0.7 Å inside the outermost cations' planes to 3.7 Å outside", "atoms_x_y_z_A": "Mo 2.78 0.73 -2.76; Mo 5.18 2.11 -2.72; Mo 1.22 8.98 -2.64; Mo 2.18 3.46 -2.64; Mo 1.55 6.26 -2.64; Mo 0.89 11.74 -2.63; Mo 3.92 7.58 -2.61; Mo 3.80 10.36 -2.60; Mo 4.54 4.97 -2.55; Mo 0.51 14.47 -2.49; Mo 3.20 13.01 -2.44; O 3.96 1.26 -1.10; O 3.63 3.84 -0.94; O 3.78 8.94 -0.90; O 1.14 9.06 -0.54; O 0.61 14.49 -0.39; O 3.22 13.37 -0.33; Zr 2.42 5.30 -0.13; Zr 2.47 10.44 -0.12; Hf 5.15 7.59 -0.09; Hf 5.11 12.65 -0.01; Zr 2.49 0.12 0.08; Hf 4.93 2.64 0.26; Mo 0.71 9.93 17.84; Mo 3.37 7.79 17.91; Mo 3.14 12.75 17.92; Mo 0.52 15.02 17.93; Mo 0.63 4.86 17.93; Mo 3.25 2.67 17.96; O 2.18 11.12 18.58; O 4.70 1.38 18.63; O 4.94 6.63 18.73; O 2.14 0.91 18.79; O 4.50 9.13 18.96; O 1.43 13.48 18.98; O 4.19 4.23 19.00; O 1.59 3.37 19.04; O 1.85 8.65 19.10; O 4.68 11.55 19.11; O 2.14 6.04 19.12; O 4.20 14.10 19.26; Mo 3.98 5.90 20.39; Mo 2.93 11.55 20.45; Mo 0.90 7.34 20.46; Mo 2.35 14.53 20.46; Mo 0.43 10.17 20.50; Mo 0.18 12.83 20.55; Mo 2.01 1.98 20.56; Mo 4.80 0.57 20.57; Mo 3.34 8.73 20.62; Mo 1.50 4.74 20.65; Mo 4.29 3.21 20.77"}}, "notes_on_the_results": {"doubts": ["With the film polarised downwards, spin moves r²SCAN+rVV10's barriers by up to 0.149 eV (3.2% of its gap), and the voltage across the film from 1.310 to 1.471 V (by 12%).", "Spin moves one of its differences of energy by 0.27 eV a cell (by 5%), as is shown beside it."]}, "run_times": ["r²SCAN+rVV10 relaxation of the film's bulk crystal in VASP (12 atoms): 974 s on 32 vCPUs (AMD EPYC).", "r²SCAN+rVV10, PBEsol, LDA, RPBE, TASK band edges of the film's bulk crystal in VASP (12 atoms): 110 s on 32 vCPUs (AMD EPYC).", "HSE06 band edges of the film's bulk crystal in VASP (12 atoms): 2,856 s on 32 vCPUs (AMD EPYC).", "r²SCAN+rVV10 Berry phases and PBEsol optical permittivity of the film's bulk crystal in VASP (12 atoms): 1,084 s on 32 vCPUs (AMD EPYC).", "r²SCAN+rVV10 relaxation of an electrode's bulk crystal in VASP (2 atoms): 164 s on 16 vCPUs (AMD EPYC).", "search for an interface's structure with the learned potential PET-MAD, 4 runs (127 to 133 atoms): 640 to 1,125 s each on 32 vCPUs (AMD EPYC, Intel Xeon).", "first relaxation of a capacitor with the learned potential PET-MAD, 18 runs (163 to 205 atoms): 14 to 30 s each on 8 vCPUs (AMD EPYC, Intel Xeon).", "r²SCAN+rVV10 relaxation of a capacitor in VASP, with steps from PET-MAD, 19 runs (163 to 205 atoms): 1,521 to 5,478 s each on 32 vCPUs (AMD EPYC, Intel Xeon).", "r²SCAN+rVV10 single point of a capacitor in VASP, with Bader charges by critic2, 3 runs (199 to 205 atoms): 1,335 to 5,034 s each on 32 vCPUs (Intel Xeon).", "PBEsol, LDA, RPBE single points of a capacitor in VASP, 3 runs (199 to 205 atoms): 1,159 to 2,089 s each on 32 vCPUs (AMD EPYC, Intel Xeon).", "PBEsol single point of a capacitor in VASP, 3 runs (199 to 205 atoms): 1,332 to 1,479 s each on 32 vCPUs (AMD EPYC).", "r²SCAN+rVV10 single point of a capacitor with spin in VASP, 3 runs (199 to 205 atoms): 3,198 to 4,662 s each on 32 vCPUs (AMD EPYC).", "TASK single point of a capacitor in VASP, 3 runs (199 to 205 atoms): 1,560 to 3,344 s each on 32 vCPUs (AMD EPYC, Intel Xeon).", "r²SCAN+rVV10 band edges and Berry phase of a crystal that repeats the film's middle in VASP, 3 runs (12 atoms): 78 to 83 s each on 32 vCPUs (AMD EPYC, Intel Xeon)."]}